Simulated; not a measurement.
{"material": "amorphous Ge₂₀Sb₁₄Se₆₆", "nominal_atomic_percent": {"Ge": 20.0, "Sb": 14.0, "Se": 66.0}, "how_its_cells_were_made": "A learned potential (a NEP) cooled 6 melts of about 100 atoms (starting temperature 1200 K) at 0.7 K/ps, under 0.3 GPa, and another, PET-MAD, annealed them. VASP, in r²SCAN+rVV10 without spin, then relaxed each glass's atoms and volume at 0 K. The melts were cooled under a load, which was chosen to bring six trial glasses near their measured densities. So fast a quench leaves more disorder than a real glass has, and the composition may really crystallise or unmix.", "cell": "Number 5 of 6. One cell's values scatter about the glass's.", "atoms_in_the_cell": {"Ge": 20, "Sb": 14, "Se": 66}, "structure": {"method": "A learned potential's quench, last relaxed in r²SCAN+rVV10 by our DFT code.", "cubic_cell_side_angstrom": 14.388, "positions_angstrom": {"Ge": [[10.25, 7.02, 7.26], [3.75, 4.22, 12.9], [7.01, 6.0, 12.85], [11.09, 12.61, 3.32], [5.48, 12.29, 12.94], [5.26, 13.89, 3.57], [3.77, 11.81, 1.83], [4.8, 5.57, 7.29], [0.73, 13.1, 8.51], [13.2, 6.48, 2.19], [11.95, 3.67, 6.81], [7.51, 6.41, 9.82], [12.8, 0.38, 6.19], [9.16, 4.44, 4.69], [3.4, 7.37, 4.35], [0.37, 7.55, 5.34], [10.52, 1.87, 11.91], [3.74, 2.35, 5.05], [6.96, 2.59, 3.56], [0.48, 1.69, 6.33]], "Sb": [[8.07, 14.04, 10.28], [9.94, 8.26, 14.19], [13.37, 10.05, 10.99], [12.77, 4.35, 14.05], [8.16, 11.26, 8.17], [0.05, 6.82, 12.2], [2.29, 6.07, 1.3], [0.7, 11.85, 13.89], [11.69, 13.43, 9.93], [8.3, 11.5, 1.15], [5.02, 1.05, 11.99], [0.82, 3.03, 10.49], [4.23, 10.93, 9.28], [0.25, 12.88, 3.19]], "Se": [[11.94, 8.76, 7.11], [7.75, 2.83, 5.77], [4.89, 0.4, 5.73], [3.63, 14.18, 1.84], [11.12, 14.05, 12.41], [8.9, 5.46, 11.52], [11.19, 1.53, 7.49], [4.84, 10.62, 0.09], [5.68, 11.72, 7.27], [8.83, 2.11, 10.28], [1.59, 10.79, 1.91], [8.3, 4.22, 2.49], [1.56, 1.82, 4.23], [12.79, 10.82, 13.48], [6.0, 3.95, 13.66], [14.31, 3.88, 7.05], [12.67, 7.54, 4.21], [3.34, 6.97, 8.5], [8.95, 6.74, 5.28], [9.61, 9.45, 2.08], [3.51, 3.37, 10.7], [10.33, 13.18, 1.16], [9.05, 12.3, 4.54], [14.2, 13.91, 0.87], [6.85, 10.63, 11.78], [13.94, 7.65, 7.61], [4.13, 7.75, 2.14], [5.46, 6.65, 5.28], [1.96, 11.15, 8.03], [5.72, 0.46, 9.57], [11.43, 2.45, 0.8], [3.49, 13.27, 12.1], [2.08, 9.2, 5.12], [0.36, 7.82, 1.0], [11.46, 3.94, 4.52], [13.3, 12.6, 6.99], [10.85, 11.06, 10.07], [14.27, 13.38, 10.7], [6.88, 14.08, 13.49], [1.93, 0.69, 7.92], [5.72, 7.12, 11.2], [9.48, 2.67, 13.89], [5.08, 11.52, 3.79], [4.7, 3.31, 3.14], [7.33, 0.39, 2.74], [8.86, 8.13, 8.87], [3.09, 6.45, 13.17], [10.95, 5.09, 8.42], [6.78, 4.73, 8.35], [12.19, 7.78, 11.2], [14.06, 4.28, 2.06], [12.79, 11.01, 3.36], [8.87, 11.09, 12.95], [12.28, 0.32, 3.84], [4.73, 8.87, 7.83], [12.26, 3.33, 11.3], [1.7, 5.7, 4.57], [8.81, 13.7, 7.76], [2.56, 2.67, 14.3], [3.58, 3.51, 7.13], [0.48, 2.61, 13.11], [0.53, 5.5, 10.0], [11.0, 6.19, 1.26], [7.57, 7.32, 0.34], [1.42, 8.96, 11.78], [9.07, 10.34, 5.87]]}}, "density": {"method": "The volume that VASP's r²SCAN+rVV10 gave after the learned potential's quench.", "known_error": "It was about 4% under the measured density in 32 chalcogenide glasses and films.", "g_per_cm3": 4.67}, "thermal_conductivity": {"method": "Calculated by the harmonic theory of Allen and Feldman, in r²SCAN+rVV10 without spin, by our plane-wave PAW DFT code. That relaxed the cell's atoms again at its volume, to 0.003 eV/Å, and found its force constants by perturbation theory, at 300 eV and Γ. They were interpolated to 4×4×4 wavevectors, with the long-ranged forces of the Born charges. A mode's diffusivity sums its couplings to the others by the heat flux, and we gave that sum's delta function a Gaussian's standard deviation of 0.37 meV, which is four spacings of the lower half of the modes. The modes have Bose–Einstein statistics, and the structure is frozen at every temperature. Anharmonicity, the long free paths of sound waves, any electrons' heat and a film's interfaces are left out.", "known_error": "It usually reads low, and it failed its check on changes. For about 35 chalcogenide glasses and films at room temperature, it gave a median of about 0.75 of the measured value, and 0.6 to 1.15 for eight in ten. Most bulk selenides read about 0.7, as did Ge₂Sb₂Te₅, the best-measured film, while one laboratory's films and two Te-rich glasses mostly read high. It followed the changes among bulk Ge–Ga–Se glasses, but among like tellurides it did worse than assuming none. Other temperatures are unchecked, and many such glasses soften or crystallise below 600 K.", "at_300_k_w_per_m_k": 0.158, "along_x_y_and_z_at_300_k_w_per_m_k": [0.179, 0.15, 0.145], "by_temperature_w_per_m_k": {"100 K": 0.142, "150 K": 0.151, "200 K": 0.155, "250 K": 0.157, "300 K": 0.158, "400 K": 0.159, "500 K": 0.16, "600 K": 0.16}}, "dielectric_response": {"method": "Perturbation theory in r²SCAN+rVV10 by our DFT code, on one shifted k-point, with the ions' part from the harmonic modes at Γ. One soft mode can dominate that part in a cell.", "known_error": "These weren't checked against measurements, and defect levels in a quenched cell's gap can inflate them. In 99 chalcogenide cells the electronic constant was a median 6% above that of a method in VASP, and the static one 9%.", "electronic_dielectric_constant": 7.82, "static_dielectric_constant": 15.2, "mean_born_charges_e": {"Ge": 2.47, "Sb": 2.92, "Se": -1.37}}, "run_times": ["r²SCAN+rVV10 relaxation, perturbation theory with a field and Allen–Feldman sums in our DFT code (100 atoms): 1,121 s on 16 vCPUs (AMD EPYC)."]}